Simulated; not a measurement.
{"formula": "LiNb3O8", "space_group": "P2_1/c", "property": "dielectric response", "method": {"name": "r²SCAN perturbation theory, at 0 K", "program": "dft", "known_error": "In our tests against measurements, in r²SCAN, electronic permittivities over 5, in transition metals' compounds, were typically 16% too high (12 crystals), and static ones from 20 to 40 were 16% off (20, mostly measured at room temperature)."}, "notes": ["The indices and the reflectance, at normal incidence, hold well below the gap and above the vibrations, and the polarisability is by Clausius and Mossotti's relation. A single permittivity is a mean over directions, and the single index and the reflectance follow from the mean electronic permittivity. The principal indices are listed lowest first, and the birefringence is their spread.", "Tensors have x along a and y in the plane of a and b, and a Born tensor is that of the atom at its site's listed position, with a row for each direction of the field. An element's sites are numbered in the structure's order.", "The listed frequencies are harmonic, at Γ and transverse, with each degenerate set given once. Stability away from Γ wasn't calculated.", "The remaining notes are on the crystal's structure and ground state.", "In a wide-gap oxide of Ti, V, Nb, Ta, Mo or W, the gap in r²SCAN is typically 0 to 15% below the measured edge of absorption, by our tests."], "structure": {"cell": {"a": 7.492, "b": 5.025, "c": 15.326, "beta": 107.31}, "sites": [["Li", "4e", 0.2395, 0.2426, 0.0794], ["Nb", "4e", 0.0189, 0.7417, 0.1648], ["Nb", "4e", 0.2516, 0.7453, 0.4257], ["Nb", "4e", 0.4912, 0.2336, 0.3314], ["O", "4e", 0.0003, 0.0626, 0.0986], ["O", "4e", 0.085, 0.584, 0.7838], ["O", "4e", 0.1479, 0.0668, 0.451], ["O", "4e", 0.2364, 0.5975, 0.155], ["O", "4e", 0.2789, 0.0813, 0.8451], ["O", "4e", 0.3527, 0.6032, 0.5395], ["O", "4e", 0.4143, 0.068, 0.2177], ["O", "4e", 0.4612, 0.578, 0.8994]], "relaxed_in": "r²SCAN", "starting_structure": "a measured one from the Crystallography Open Database"}, "values": {"static_permittivity": 34.4, "electronic_permittivity": 5.16, "ionic_permittivity": 29.2, "refractive_index": 2.27, "principal_refractive_indices": [2.215, 2.278, 2.321], "birefringence": 0.105, "reflectance_below_the_gap": 0.151, "electronic_polarisability_Å3_per_formula_unit": 19.1, "static_permittivity_tensor": [[36.3, 0, -7.9], [0, 37.6, 0], [-7.9, 0, 29.4]], "electronic_permittivity_tensor": [[5.06, 0, -0.14], [0, 5.39, 0], [-0.14, 0, 5.04]], "born_charges_e": [{"site": "Li", "mean": 1.34, "tensor": [[1.27, -0.02, -0.17], [0.06, 1.32, -0.05], [-0.14, 0.04, 1.44]]}, {"site": "Nb1", "mean": 6.25, "tensor": [[6.03, -1.3, 1.12], [0.89, 7.04, 0.71], [-0.29, -0.28, 5.67]]}, {"site": "Nb2", "mean": 6.44, "tensor": [[6.05, -0.62, -0.28], [1.48, 7.27, 0.58], [0.77, -1.36, 5.99]]}, {"site": "Nb3", "mean": 7.41, "tensor": [[7.43, -0.03, -1.29], [0.25, 7.18, -0.08], [-0.99, -0.21, 7.61]]}, {"site": "O1", "mean": -2.56, "tensor": [[-2.25, 0.93, -0.54], [1.02, -3.68, 1.44], [-0.34, 1.18, -1.73]]}, {"site": "O2", "mean": -2.61, "tensor": [[-1.31, -0.54, -0.24], [-0.79, -3.0, 1.27], [0.14, 1.11, -3.53]]}, {"site": "O3", "mean": -2.46, "tensor": [[-1.94, 1.37, -0.46], [1.37, -3.42, 0.58], [-0.49, 0.59, -2.02]]}, {"site": "O4", "mean": -2.7, "tensor": [[-5.47, 0.62, 0.04], [0.41, -1.49, -0.21], [0.47, -0.15, -1.15]]}, {"site": "O5", "mean": -2.77, "tensor": [[-3.78, -1.33, 0.56], [-1.35, -3.14, 0.84], [0.45, 0.7, -1.4]]}, {"site": "O6", "mean": -2.76, "tensor": [[-1.23, 0, -0.35], [-0.18, -1.61, 0.24], [-0.87, 0.62, -5.42]]}, {"site": "O7", "mean": -2.79, "tensor": [[-1.65, 0.74, 0.54], [0.65, -3.2, -1.93], [0.61, -2.0, -3.53]]}, {"site": "O8", "mean": -2.79, "tensor": [[-3.14, 1.85, 1.08], [1.76, -3.29, -1.27], [0.69, -1.27, -1.93]]}], "infrared_active_frequencies_cm-1": [74, 80, 129, 133, 155, 171, 173, 175, 183, 195, 199, 203, 206, 209, 210, 211, 221, 225, 227, 230, 235, 242, 247, 250, 261, 269, 273, 282, 302, 302, 311, 315, 324, 332, 332, 332, 337, 358, 372, 385, 392, 406, 408, 411, 420, 432, 444, 451, 471, 473, 487, 524, 526, 534, 546, 569, 571, 619, 620, 628, 635, 638, 681, 805, 821, 846, 860, 891, 900], "permittivity_that_each_adds": [0.01, 3.26, 1.12, 0.04, 0.4, 0.13, 1.42, 1.85, 0.05, 0.39, 1.34, 0.03, 0.01, 0.17, 0.71, 1.64, 3.18, 0.1, 0.3, 1.39, 2.39, 0.73, 0.03, 0.49, 0.21, 0.49, 0.49, 0.14, 0.16, 0.01, 0.44, 0.47, 0.35, 0.01, 0.01, 0.16, 0.08, 0.0, 0.03, 0.0, 0.13, 0.0, 0.09, 0.01, 0.02, 0.64, 0.43, 0.34, 0.0, 0.09, 0.02, 0.08, 0.04, 0.76, 0.32, 1.0, 0.2, 0.07, 0.12, 0.23, 0.0, 0.17, 0.22, 0.0, 0.02, 0.0, 0.0, 0.0, 0.01], "other_optical_frequencies_cm-1": [61, 63, 82, 97, 115, 127, 138, 144, 149, 156, 162, 172, 185, 189, 197, 203, 204, 208, 219, 223, 226, 238, 247, 249, 255, 257, 266, 270, 274, 286, 289, 300, 305, 323, 328, 335, 339, 344, 356, 357, 367, 381, 383, 402, 402, 412, 418, 429, 438, 440, 461, 462, 486, 489, 508, 509, 536, 552, 565, 609, 622, 637, 648, 667, 671, 705, 713, 812, 820, 843, 889, 902], "highest_polar_longitudinal_frequency_cm-1": 910}, "measured": ["Measured: static permittivity 34 (ceramic, at microwave frequency)."], "ground_state": {"method": "r²SCAN", "program": "dft", "energy_above_hull_meV_per_atom": 0, "magnetic_order": "none"}, "notes_on_the_results": {"notes": ["Of the 29.2 that the ions add to the mean permittivity, 3.26 comes from the vibration at 80 cm⁻¹ (kinetic energy 87% Nb and 12% O), 3.18 from that at 221 cm⁻¹ (49% O, 35% Nb and 16% Li) and 2.39 from that at 235 cm⁻¹ (59% O and 37% Nb). The polar vibrations' mean frequency, weighted by what each adds and taken over inverse squares, is 169 cm⁻¹.", "The lowest optical vibration's kinetic energy is 79% Nb and 20% O, and the highest one's 95% O.", "The structure's symmetry forbids piezoelectricity."]}, "run_times": {"this_property": ["r²SCAN DFPT Γ-point phonons, permittivity and Born charges with their ground state (48 atoms, 18 k-points, 6×6×6 k-mesh for the field's response in a reduced basis): 1.7 h on 16 vCPUs (AMD EPYC)."]}}